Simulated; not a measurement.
{"formula": "Ti4NbCo3", "space_group": "Pmmm", "property": "optical response and colour of a metal", "method": {"name": "r²SCAN", "program": "dft", "known_error": "In our tests on 21 metals, its reflectance near 633 nm missed the measured one by 4 percentage points in the median, but by 19 to 28 in copper, TiN and AuAl₂, and in an earlier test by 38 in VN."}, "notes": ["The spectrum is that of independent particles, without local fields or spin–orbit coupling. The free electrons' damping isn't calculated, but taken as 0.1 eV. The transitions between bands are smeared by 0.1 eV, and their lifetimes, which would smooth peaks and dips, are left out.", "A reflectance is a flat surface's at normal incidence, and the colour is that of its mirror reflection in daylight. They and ε are means over polarisations. The film is free-standing and has that mean ε, and the sunlight is AM1.5G. The sphere is far smaller than the wavelength, and a value for a range is a mean over photon energy. The dip is the lowest clear local minimum from 390 to 750 nm, and its place is only rough.", "These are the figures of the magnetic order that is given, and can change much with that order. The plasma energy and colour can be far off if the moments are false.", "The lowest plasmon is taken as the first energy at which ε₁ rises through zero with an ε₂ under 2, or under 5 if that zero is sharp. The strongest peak of energy loss can lie far higher. Over 8 eV ε₁ often grazes zero, so the plasmon can be many eV wide, and another zero could have counted. Its energy hasn't been tested against measurement.", "The remaining notes are on the crystal's structure and ground state.", "r²SCAN puts the magnetic metals Cr, Fe and Co too low in energy beside many of their compounds, so one that has been made can seem unstable, most of all where that element is among its competing phases.", "r²SCAN can give a metal moments that are too large, or that the real one lacks, and can choose the wrong order."], "values": {"unscreened_plasma_energy_of_free_electrons_eV": 4.29, "least_unscreened_plasma_energy_over_polarisations_eV": 3.65, "polarisation_of_plasmon_and_onset": "along a", "lowest_plasmon_eV": 15.21, "interband_onset_eV": null, "reflectance_percent": {"450 nm": 56, "550 nm": 57, "633 nm": 58, "650 nm": 58}, "permittivity_at_633_nm": {"ε1": 2.8, "ε2": 29}, "dip_in_reflectance": {"wavelength_nm": 470, "reflectance_percent": 56}, "interband_ε2": {"0.5 eV": 56, "0.75 eV": 37, "1 eV": 35, "1.25 eV": 30, "1.5 eV": 32, "2 eV": 28, "3 eV": 23, "5 eV": 9.4}, "colour_CIELAB": {"L*": 80, "a*": 1, "b*": 1, "C*": 1}, "sunlight_absorbed_by_an_opaque_piece_percent": 40, "daylight_through_a_10_nm_film_percent": 16, "width_of_hyperbolic_range_eV": 0.0, "absorption_of_a_small_sphere_in_water_um2_per_um3": {"400 to 700 nm": 10, "700 to 1350 nm": 4.1}, "mean_interband_ε2_from_800_to_2500_nm": 36}, "structure": {"cell": {"a": 3.022, "b": 4.308, "c": 8.757}, "sites": [["Ti", "1a", 0, 0, 0], ["Ti", "1c", 0, 0, 0.5], ["Ti", "2r", 0, 0.5, 0.2643], ["Nb", "1f", 0.5, 0.5, 0], ["Co", "1h", 0.5, 0.5, 0.5], ["Co", "2s", 0.5, 0, 0.2615]], "relaxed_in": "r²SCAN", "starting_structure": "a calculated one from the Alexandria database"}, "ground_state": {"method": "r²SCAN", "program": "dft", "energy_above_hull_meV_per_atom": 84, "magnetic_order": "ferromagnetic"}, "notes_on_the_results": {"notes": ["The free electrons' plasma energy is 4.29 eV (4.9 along a, 4.2 along b and 3.7 along c). The plasmon is given for light polarised along a, where the crystal conducts best. That polarisation's ε₁ first rises through zero at 1.29 eV, but with an ε₂ of 31 that is too damped to count as a plasmon. The lowest zero that is sharp, or has little loss, is the plasmon at 15.21 eV.", "For light polarised along a, the ε₂ of the transitions between bands is already over 1 at 0.3 eV, the lowest energy that is looked at, so no onset is given. A clear window, in which it stays under 1 just above the plasmon, is looked for only where the plasmon lies under 5 eV.", "The absorption of a small sphere of it in water has no strong, clear peak between 0.5 and 5 eV, but rises to 51 μm² per μm³ by 5 eV. The sphere's plasmon needs ε₁ near −3.5 and a small ε₂.", "From 2.33 eV to 3.15 eV, ε₁ is negative for one polarisation and positive for another, and that is the widest of several such stretches. But to count as hyperbolic it has to be larger in size than ε₂ in both, and no such range is 0.05 eV wide. Within that stretch it comes nearest at 2.76 eV, where ε is −2.2 + 24i along a, 2.6 + 26i along b and 1.6 + 22i along c."]}, "run_times": {"this_property": ["r²SCAN single point with independent-particle optics (8 atoms, 792 k-points, 396-point k-mesh for the optics, 136 bands, k·p interpolation between the k-points, spin-polarised): 70 s on 16 vCPUs (AMD EPYC)."]}}